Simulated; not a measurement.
{"formula": "NaBa4Al2B8O18Cl3", "space_group": "P4_2nm", "property": "electric field gradients and quadrupole couplings", "method": {"name": "r²SCAN", "program": "dft", "known_error": "In our tests on 74 crystals, 83 quadrupole couplings of various elements lay typically 10% from the measured ones, and within 25% four times in five, though small ones can be far off."}, "notes": ["The gradients are for atoms at rest. Vzz is the tensor's principal value of largest size. A coupling is the size of eQVzz/h, for the isotope's tabulated quadrupole moment Q (Stone, IAEA, INDC(NDS)-0833, 2021). A site's number counts its element's sites in the structure's order.", "The remaining notes are on the crystal's structure and ground state.", "The gap in r²SCAN is typically 20 to 30% too narrow, by our tests."], "caution": "Some of these results are doubtful; see the notes after them.", "structure": {"cell": {"a": 12.113, "c": 6.845}, "sites": [["Na", "2a", 0, 0, 0.0013], ["Ba", "8d", 0.0196, 0.2787, 0.3283], ["Al", "4c", 0.2053, 0.2053, 0.8214], ["B", "4c", 0.2701, 0.2701, 0.1941], ["B", "4c", 0.3189, 0.3189, 0.5262], ["B", "8d", 0.0312, 0.768, 0.7897], ["O", "4c", 0.2008, 0.2008, 0.0779], ["O", "4c", 0.2497, 0.2497, 0.4027], ["O", "4c", 0.3013, 0.3013, 0.7303], ["O", "8d", 0.0598, 0.801, 0.9764], ["O", "8d", 0.0749, 0.2406, 0.731], ["O", "8d", 0.1116, 0.7463, 0.6534], ["Cl", "2a", 0, 0, 0.3895], ["Cl", "4b", 0, 0.5, 0.06]], "relaxed_in": "r²SCAN", "starting_structure": "a measured one from the Crystallography Open Database"}, "values": {"sites": {"Na": {"Vzz_1e21_V_per_m2": -1.19, "asymmetry": 0.23, "isotope": "23Na", "quadrupole_coupling_size_MHz": 3.0, "highest_NQR_line_MHz": 1.51}, "Ba": {"Vzz_1e21_V_per_m2": 9.33, "asymmetry": 0.91, "isotope": "137Ba", "quadrupole_coupling_size_MHz": 53.2, "highest_NQR_line_MHz": 30.1}, "Al": {"Vzz_1e21_V_per_m2": -0.53, "asymmetry": 0.71, "isotope": "27Al", "quadrupole_coupling_size_MHz": 1.9, "highest_NQR_line_MHz": 0.526}, "B1": {"Vzz_1e21_V_per_m2": -0.56, "asymmetry": 0.1, "isotope": "11B", "quadrupole_coupling_size_MHz": 0.554, "highest_NQR_line_MHz": 0.277}, "B2": {"Vzz_1e21_V_per_m2": -0.71, "asymmetry": 0.69, "isotope": "11B", "quadrupole_coupling_size_MHz": 0.7, "highest_NQR_line_MHz": 0.377}, "B3": {"Vzz_1e21_V_per_m2": 2.55, "asymmetry": 0.19, "isotope": "11B", "quadrupole_coupling_size_MHz": 2.5, "highest_NQR_line_MHz": 1.26}, "O1": {"Vzz_1e21_V_per_m2": 6.5, "asymmetry": 0.6, "isotope": "17O", "quadrupole_coupling_size_MHz": 4.02, "highest_NQR_line_MHz": 1.14}, "O2": {"Vzz_1e21_V_per_m2": 7.37, "asymmetry": 0.99, "isotope": "17O", "quadrupole_coupling_size_MHz": 4.56, "highest_NQR_line_MHz": 1.21}, "O3": {"Vzz_1e21_V_per_m2": 7.17, "asymmetry": 0.06, "isotope": "17O", "quadrupole_coupling_size_MHz": 4.44, "highest_NQR_line_MHz": 1.33}, "O4": {"Vzz_1e21_V_per_m2": 7.46, "asymmetry": 0.07, "isotope": "17O", "quadrupole_coupling_size_MHz": 4.62, "highest_NQR_line_MHz": 1.38}, "O5": {"Vzz_1e21_V_per_m2": 6.37, "asymmetry": 0.64, "isotope": "17O", "quadrupole_coupling_size_MHz": 3.94, "highest_NQR_line_MHz": 1.11}, "O6": {"Vzz_1e21_V_per_m2": 7.6, "asymmetry": 0.16, "isotope": "17O", "quadrupole_coupling_size_MHz": 4.7, "highest_NQR_line_MHz": 1.4}, "Cl1": {"Vzz_1e21_V_per_m2": 2.27, "asymmetry": 0.65, "Vzz_axis": "at right angles to c", "isotope": "35Cl", "quadrupole_coupling_size_MHz": 4.48, "highest_NQR_line_MHz": 2.39}, "Cl2": {"Vzz_1e21_V_per_m2": 2.76, "asymmetry": 0.78, "Vzz_axis": "at right angles to c", "isotope": "35Cl", "quadrupole_coupling_size_MHz": 5.45, "highest_NQR_line_MHz": 2.99}}}, "ground_state": {"method": "r²SCAN", "program": "dft", "energy_above_hull_meV_per_atom": 0, "magnetic_order": "none"}, "notes_on_the_results": {"notes": ["By Löwdin's projections, Cl1's p orbital along the axis of Vzz holds 1.83 electrons, and the two across it 1.88 each on average; Cl2's p orbital along the axis of Vzz holds 1.82 electrons, and the two across it 1.84 each on average. These counts move charge from anions to cations, so they compare only between sites with like neighbours, and to about 0.03 electron. In our tests an imbalance of under 0.2 electron followed the gradient poorly.", "Where the asymmetry is near 1, Vzz's sign and axis say little."]}, "run_times": {"this_property": ["r²SCAN single point with electric field gradients (72 atoms, 54 k-points): 42 s on 16 vCPUs (AMD EPYC).", "r²SCAN single point (72 atoms, 54 k-points): 72 s on 16 vCPUs (AMD EPYC).", "Together these used 30 vCPU-minutes."]}}